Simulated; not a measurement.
{"formula": "La3Rh2", "space_group": "R-3c", "property": "Bader charges", "method": {"name": "r²SCAN, with Bader's analysis of the density", "program": "our DFT code", "known_error": "In our tests on over 100 crystals, our DFT code's and VASP's mean charges of an element differed by 0.01 e in the median, and by about 0.3 e at most, in perchlorates, where our DFT code's match a calculation with all the electrons."}, "notes": ["A Bader charge is not an oxidation state: in a salt it's usually smaller, and in an alloy it also counts how the atoms share the space.", "Our own script averages the atoms' charges, and gives any maximum of the density on a bond between two like atoms of a non-metal or metalloid to those atoms.", "Electrons between the atoms, as in an electride, count as an atom's unless the density has a maximum there."], "values": {"mean_charges_e": {"La": 1.14, "Rh": -1.71}, "mean_basin_volumes_Å3": {"La": 28.2, "Rh": 31.3}}, "structure": {"cell": {"a": 7.172, "c": 19.826}, "sites": [["La", "18e", 0.3356, 0, 0.25], ["Rh", "12c", 0, 0, 0.1702]], "relaxed_in": "r²SCAN", "starting_structure": "a calculated one from the Alexandria database"}, "ground_state": {"method": "r²SCAN", "program": "our DFT code", "energy_above_hull_meV_per_atom": 22, "magnetic_order": "none"}, "run_times": {"this_property": ["Our DFT code, r²SCAN single point with Bader charges (10 atoms, 7×7×7 k-mesh): 33 s on 4 vCPUs (AMD EPYC)."]}}